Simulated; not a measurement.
{"material": "amorphous Ta₀.₇Y₀.₃O₂.₂ on 4H-SiC", "family": "amorphous insulators on GaN and silicon carbide", "design": {"channel": "4H-SiC", "host": "Ta", "guest": "Y", "share": 0.3, "nitrogen": 0}, "what": "one periodic stack of amorphous Ta₀.₇Y₀.₃O₂.₂ and 4H-SiC(0001), with two interfaces", "formula": "Ta21Y9C120H24O78Si120", "method": "Quenched from the melt with the learned potential PET-MAD, and partly relaxed in r²SCAN with the channel's inner planes held. The barriers use this stack's line-up, HSE06 edges for the channel, and dielectric-dependent PBE0 edges for the vibrating glass. The channel is two mirrored halves, whose backs are capped with hydrogen and face each other across a gap.", "check_against_measurements": {"summary": "Barriers for holes were compared with 18 photoemission values from three groups, mostly of simple oxides on GaN. A change of insulator within one group's values was 0.63 eV off, against 1.03 eV for predicting no change, but among the metal oxides alone it was hardly better than predicting no change. Barriers for electrons failed the same check (1.6 eV off, no better than no change), and oxynitrides, the interface's own dipole and the other properties are unchecked.", "properties": {"barrier for holes": {"bar": "missed, with an error in a change of 0.63 eV, where 0.5 was allowed and predicting no change gives 1.03", "least_change_taken_as_resolved": "0.65 eV"}}, "failed": {"barrier for electrons": "an error in a change of 1.63 eV, against a bar of 0.50 and 1.60 for predicting no change"}}, "known_limit": "Against 12 measured cases on GaN and SiC, ten of this method's conduction edges were within about 0.8 eV, as often high as low. MgO's was about 3 eV too low, and that of an oxide of Al and Ti 1.5 eV too high. So a change in the barrier for electrons between insulators was no better than predicting none.", "caveats": ["By our own rule, a cell is partly crystallised if its cations' strongest Bragg peak is over half a perfect crystal's. Glassy ones have 0.15 to 0.4 of it, and some lie between.", "The hybrid's gaps of these glasses can miss those of real films by about 2 eV either way. Silica's is 9.9 eV against a measured 8.9 (Afanas'ev and Stesmans, 2000), and MgO's barriers on GaN are 2.3 eV for holes and 0.1 for electrons, against a measured 1.2 and 2.8 (Supardan and colleagues, 2019)."], "quench_ps": 13.8, "partly_crystallised": false, "strongest_bragg_peak_of_the_cations": 0.265, "barriers_ev": {"electrons": 0.229, "holes": 2.489}, "r2scan_gap_at_one_k_point_ev": 2.533, "largest_force_left_ev_angstrom": 0.072, "structure_from_learned_potential": {"lattice_angstrom": [[9.228, 5.328, 0.0], [-9.228, 5.328, 0.0], [0.0, 0.0, 45.675]], "sites_fractional": [["Si", 0.999, 0.5039, 0.599], ["Si", 0.1615, 0.8346, 0.598], ["Si", 0.9925, 0.0005, 0.6003], ["Si", 0.1655, 0.3348, 0.5988], ["Si", 0.3283, 0.6698, 0.6013], ["Si", 0.329, 0.1677, 0.6006], ["Si", 0.4981, 0.5061, 0.6006], ["Si", 0.666, 0.8387, 0.6013], ["Si", 0.4965, 0.0062, 0.6014], ["Si", 0.6651, 0.3421, 0.6006], ["Si", 0.8303, 0.6697, 0.5993], ["Si", 0.8299, 0.1671, 0.6013], ["C", 0.1653, 0.669, 0.5853], ["C", 0.3307, 0.0029, 0.5864], ["C", 0.1628, 0.1658, 0.5864], ["C", 0.3306, 0.5046, 0.5865], ["C", 0.497, 0.8371, 0.5882], ["C", 0.4956, 0.3356, 0.587], ["C", 0.6649, 0.6715, 0.5863], ["C", 0.8295, 0.0029, 0.586], ["C", 0.6651, 0.1717, 0.5879], ["C", 0.8324, 0.5035, 0.5858], ["C", 0.9961, 0.8366, 0.586], ["C", 0.9966, 0.3341, 0.5871], ["Si", 0.1668, 0.6668, 0.5445], ["Si", 0.3333, 0.0008, 0.5449], ["Si", 0.1661, 0.1661, 0.5449], ["Si", 0.3331, 0.5013, 0.5451], ["Si", 0.4994, 0.8339, 0.5458], ["Si", 0.4991, 0.3336, 0.5453], ["Si", 0.6663, 0.6677, 0.5451], ["Si", 0.8325, 0.0003, 0.545], ["Si", 0.6664, 0.1674, 0.5456], ["Si", 0.833, 0.5005, 0.5447], ["Si", 0.999, 0.834, 0.5447], ["Si", 0.999, 0.333, 0.5451], ["C", 0.1667, 0.5, 0.5312], ["C", 0.3333, 0.8333, 0.5312], ["C", 0.1667, 1.0, 0.5312], ["C", 0.3333, 0.3333, 0.5312], ["C", 0.5, 0.6667, 0.5312], ["C", 0.5, 0.1667, 0.5312], ["C", 0.6667, 0.5, 0.5312], ["C", 0.8333, 0.8333, 0.5312], ["C", 0.6667, 1.0, 0.5312], ["C", 0.8333, 0.3333, 0.5312], ["C", 0.0, 0.6667, 0.5312], ["C", 0.0, 0.1667, 0.5312], ["Si", 0.1667, 0.5, 0.4897], ["Si", 0.3333, 0.8333, 0.4897], ["Si", 0.1667, 1.0, 0.4897], ["Si", 0.3333, 0.3333, 0.4897], ["Si", 0.5, 0.6667, 0.4897], ["Si", 0.5, 0.1667, 0.4897], ["Si", 0.6667, 0.5, 0.4897], ["Si", 0.8333, 0.8333, 0.4897], ["Si", 0.6667, 1.0, 0.4897], ["Si", 0.8333, 0.3333, 0.4897], ["Si", 0.0, 0.6667, 0.4897], ["Si", 0.0, 0.1667, 0.4897], ["C", 0.1667, 0.6667, 0.4759], ["C", 0.3333, 0.0, 0.4759], ["C", 0.1667, 0.1667, 0.4759], ["C", 0.3333, 0.5, 0.4759], ["C", 0.5, 0.8333, 0.4759], ["C", 0.5, 0.3333, 0.4759], ["C", 0.6667, 0.6667, 0.4759], ["C", 0.8333, 0.0, 0.4759], ["C", 0.6667, 0.1667, 0.4759], ["C", 0.8333, 0.5, 0.4759], ["C", 0.0, 0.8333, 0.4759], ["C", 0.0, 0.3333, 0.4759], ["Si", 0.1667, 0.6667, 0.4346], ["Si", 0.3333, 0.0, 0.4346], ["Si", 0.1667, 0.1667, 0.4346], ["Si", 0.3333, 0.5, 0.4346], ["Si", 0.5, 0.8333, 0.4346], ["Si", 0.5, 0.3333, 0.4346], ["Si", 0.6667, 0.6667, 0.4346], ["Si", 0.8333, 0.0, 0.4346], ["Si", 0.6667, 0.1667, 0.4346], ["Si", 0.8333, 0.5, 0.4346], ["Si", 0.0, 0.8333, 0.4346], ["Si", 0.0, 0.3333, 0.4346], ["C", 1.0, 0.5, 0.4209], ["C", 0.1667, 0.8333, 0.4209], ["C", 0.0, 0.0, 0.4209], ["C", 0.1667, 0.3333, 0.4209], ["C", 0.3333, 0.6667, 0.4209], ["C", 0.3333, 0.1667, 0.4209], ["C", 0.5, 0.5, 0.4209], ["C", 0.6667, 0.8333, 0.4209], ["C", 0.5, 1.0, 0.4209], ["C", 0.6667, 0.3333, 0.4209], ["C", 0.8333, 0.6667, 0.4209], ["C", 0.8333, 0.1667, 0.4209], ["Si", 1.0, 0.5, 0.3795], ["Si", 0.1667, 0.8333, 0.3795], ["Si", 0.0, 0.0, 0.3795], ["Si", 0.1667, 0.3333, 0.3795], ["Si", 0.3333, 0.6667, 0.3795], ["Si", 0.3333, 0.1667, 0.3795], ["Si", 0.5, 0.5, 0.3795], ["Si", 0.6667, 0.8333, 0.3795], ["Si", 0.5, 1.0, 0.3795], ["Si", 0.6667, 0.3333, 0.3795], ["Si", 0.8333, 0.6667, 0.3795], ["Si", 0.8333, 0.1667, 0.3795], ["C", 0.1667, 0.6667, 0.3657], ["C", 0.3333, 0.0, 0.3657], ["C", 0.1667, 0.1667, 0.3657], ["C", 0.3333, 0.5, 0.3657], ["C", 0.5, 0.8333, 0.3657], ["C", 0.5, 0.3333, 0.3657], ["C", 0.6667, 0.6667, 0.3657], ["C", 0.8333, 0.0, 0.3657], ["C", 0.6667, 0.1667, 0.3657], ["C", 0.8333, 0.5, 0.3657], ["C", 0.0, 0.8333, 0.3657], ["C", 0.0, 0.3333, 0.3657], ["H", 0.1667, 0.6667, 0.3422], ["H", 0.3333, 0.0, 0.3422], ["H", 0.1667, 0.1667, 0.3422], ["H", 0.3333, 0.5, 0.3422], ["H", 0.5, 0.8333, 0.3422], ["H", 0.5, 0.3333, 0.3422], ["H", 0.6667, 0.6667, 0.3422], ["H", 0.8333, 0.0, 0.3422], ["H", 0.6667, 0.1667, 0.3422], ["H", 0.8333, 0.5, 0.3422], ["H", 0.0, 0.8333, 0.3422], ["H", 0.0, 0.3333, 0.3422], ["Si", 0.0045, 0.5023, 0.9986], ["Si", 0.169, 0.8349, 0.0001], ["Si", 0.0024, 0.0015, 0.9986], ["Si", 0.1679, 0.3328, 0.9995], ["Si", 0.3361, 0.6751, 0.9997], ["Si", 0.3376, 0.1672, 0.9995], ["Si", 0.4998, 0.5023, 0.9999], ["Si", 0.667, 0.8329, 0.001], ["Si", 0.5024, 0.0032, 0.0016], ["Si", 0.6699, 0.3291, 0.9979], ["Si", 0.8283, 0.6646, 0.9986], ["Si", 0.8335, 0.1642, 0.0008], ["C", 0.1678, 0.6682, 0.0139], ["C", 0.3347, 0.0004, 0.0144], ["C", 0.1699, 0.1678, 0.0136], ["C", 0.3331, 0.5036, 0.013], ["C", 0.5021, 0.8365, 0.0143], ["C", 0.5049, 0.3356, 0.0124], ["C", 0.6666, 0.6665, 0.0144], ["C", 0.8348, 0.9993, 0.0138], ["C", 0.6684, 0.1673, 0.0144], ["C", 0.8342, 0.4994, 0.0119], ["C", 0.9986, 0.8312, 0.0122], ["C", 0.0007, 0.3334, 0.013], ["Si", 0.1667, 0.6667, 0.055], ["Si", 0.3333, 0.0001, 0.0553], ["Si", 0.1672, 0.1669, 0.0547], ["Si", 0.3331, 0.5006, 0.0547], ["Si", 0.5002, 0.8337, 0.0554], ["Si", 0.5012, 0.3339, 0.0544], ["Si", 0.6669, 0.6665, 0.0553], ["Si", 0.8339, 0.9999, 0.055], ["Si", 0.6669, 0.1672, 0.0554], ["Si", 0.8332, 0.4999, 0.0542], ["Si", 0.9995, 0.8327, 0.0544], ["Si", 0.0002, 0.3334, 0.0547], ["C", 0.1667, 0.5, 0.0688], ["C", 0.3333, 0.8333, 0.0688], ["C", 0.1667, 1.0, 0.0688], ["C", 0.3333, 0.3333, 0.0688], ["C", 0.5, 0.6667, 0.0688], ["C", 0.5, 0.1667, 0.0688], ["C", 0.6667, 0.5, 0.0688], ["C", 0.8333, 0.8333, 0.0688], ["C", 0.6667, 1.0, 0.0688], ["C", 0.8333, 0.3333, 0.0688], ["C", 0.0, 0.6667, 0.0688], ["C", 0.0, 0.1667, 0.0688], ["Si", 0.1667, 0.5, 0.1103], ["Si", 0.3333, 0.8333, 0.1103], ["Si", 0.1667, 1.0, 0.1103], ["Si", 0.3333, 0.3333, 0.1103], ["Si", 0.5, 0.6667, 0.1103], ["Si", 0.5, 0.1667, 0.1103], ["Si", 0.6667, 0.5, 0.1103], ["Si", 0.8333, 0.8333, 0.1103], ["Si", 0.6667, 1.0, 0.1103], ["Si", 0.8333, 0.3333, 0.1103], ["Si", 0.0, 0.6667, 0.1103], ["Si", 0.0, 0.1667, 0.1103], ["C", 0.1667, 0.6667, 0.1241], ["C", 0.3333, 0.0, 0.1241], ["C", 0.1667, 0.1667, 0.1241], ["C", 0.3333, 0.5, 0.1241], ["C", 0.5, 0.8333, 0.1241], ["C", 0.5, 0.3333, 0.1241], ["C", 0.6667, 0.6667, 0.1241], ["C", 0.8333, 0.0, 0.1241], ["C", 0.6667, 0.1667, 0.1241], ["C", 0.8333, 0.5, 0.1241], ["C", 0.0, 0.8333, 0.1241], ["C", 0.0, 0.3333, 0.1241], ["Si", 0.1667, 0.6667, 0.1654], ["Si", 0.3333, 0.0, 0.1654], ["Si", 0.1667, 0.1667, 0.1654], ["Si", 0.3333, 0.5, 0.1654], ["Si", 0.5, 0.8333, 0.1654], ["Si", 0.5, 0.3333, 0.1654], ["Si", 0.6667, 0.6667, 0.1654], ["Si", 0.8333, 0.0, 0.1654], ["Si", 0.6667, 0.1667, 0.1654], ["Si", 0.8333, 0.5, 0.1654], ["Si", 0.0, 0.8333, 0.1654], ["Si", 0.0, 0.3333, 0.1654], ["C", 1.0, 0.5, 0.179], ["C", 0.1667, 0.8333, 0.179], ["C", 0.0, 0.0, 0.179], ["C", 0.1667, 0.3333, 0.179], ["C", 0.3333, 0.6667, 0.179], ["C", 0.3333, 0.1667, 0.179], ["C", 0.5, 0.5, 0.179], ["C", 0.6667, 0.8333, 0.179], ["C", 0.5, 1.0, 0.179], ["C", 0.6667, 0.3333, 0.179], ["C", 0.8333, 0.6667, 0.179], ["C", 0.8333, 0.1667, 0.179], ["Si", 1.0, 0.5, 0.2205], ["Si", 0.1667, 0.8333, 0.2205], ["Si", 0.0, 0.0, 0.2205], ["Si", 0.1667, 0.3333, 0.2205], ["Si", 0.3333, 0.6667, 0.2205], ["Si", 0.3333, 0.1667, 0.2205], ["Si", 0.5, 0.5, 0.2205], ["Si", 0.6667, 0.8333, 0.2205], ["Si", 0.5, 1.0, 0.2205], ["Si", 0.6667, 0.3333, 0.2205], ["Si", 0.8333, 0.6667, 0.2205], ["Si", 0.8333, 0.1667, 0.2205], ["C", 0.1667, 0.6667, 0.2343], ["C", 0.3333, 0.0, 0.2343], ["C", 0.1667, 0.1667, 0.2343], ["C", 0.3333, 0.5, 0.2343], ["C", 0.5, 0.8333, 0.2343], ["C", 0.5, 0.3333, 0.2343], ["C", 0.6667, 0.6667, 0.2343], ["C", 0.8333, 0.0, 0.2343], ["C", 0.6667, 0.1667, 0.2343], ["C", 0.8333, 0.5, 0.2343], ["C", 0.0, 0.8333, 0.2343], ["C", 0.0, 0.3333, 0.2343], ["H", 0.1667, 0.6667, 0.2577], ["H", 0.3333, 0.0, 0.2577], ["H", 0.1667, 0.1667, 0.2577], ["H", 0.3333, 0.5, 0.2577], ["H", 0.5, 0.8333, 0.2577], ["H", 0.5, 0.3333, 0.2577], ["H", 0.6667, 0.6667, 0.2577], ["H", 0.8333, 0.0, 0.2577], ["H", 0.6667, 0.1667, 0.2577], ["H", 0.8333, 0.5, 0.2577], ["H", 0.0, 0.8333, 0.2577], ["H", 0.0, 0.3333, 0.2577], ["O", 0.0091, 0.0093, 0.9637], ["O", 0.5627, 0.3753, 0.7983], ["Ta", 0.4661, 0.4635, 0.8841], ["O", 0.6115, 0.3271, 0.7391], ["O", 0.3415, 0.1748, 0.759], ["O", 0.5909, 0.172, 0.8131], ["O", 0.5079, 0.0103, 0.9648], ["O", 0.9148, 0.8586, 0.8609], ["Y", 0.1865, 0.1592, 0.9372], ["O", 0.2733, 0.8729, 0.6817], ["O", 0.3377, 0.4265, 0.685], ["O", 0.5411, 0.3438, 0.8644], ["O", 0.0548, 0.9652, 0.8033], ["Y", 0.5222, 0.6675, 0.6706], ["O", 0.2653, 0.427, 0.7398], ["O", 0.7891, 0.804, 0.8067], ["O", 0.3134, 0.6741, 0.6382], ["O", 0.7465, 0.2957, 0.9076], ["O", 0.5296, 0.815, 0.7765], ["O", 0.1716, 0.3338, 0.9636], ["O", 0.3397, 0.7017, 0.9638], ["O", 0.0197, 0.7112, 0.7927], ["O", 0.684, 0.3092, 0.9616], ["Y", 0.4809, 0.795, 0.8778], ["Ta", 0.5187, 0.2061, 0.7724], ["O", 0.9643, 0.6281, 0.6825], ["O", 0.0494, 0.1445, 0.6828], ["O", 0.181, 0.5994, 0.6949], ["O", 0.6358, 0.5194, 0.9101], ["O", 0.6376, 0.5472, 0.6889], ["Y", 0.8549, 0.5064, 0.932], ["O", 0.3448, 0.1838, 0.6912], ["O", 0.4693, 0.716, 0.7192], ["Ta", 0.6432, 0.6725, 0.9378], ["O", 0.2125, 0.6606, 0.7547], ["O", 0.6698, 0.3694, 0.6359], ["O", 0.8087, 0.3343, 0.8509], ["O", 0.8287, 0.1525, 0.6376], ["O", 0.0611, 0.78, 0.732], ["Ta", 0.235, 0.2539, 0.666], ["O", 0.7371, 0.8729, 0.6897], ["O", 0.7658, 0.8333, 0.9134], ["O", 0.3994, 0.9874, 0.7806], ["O", 0.0915, 0.4385, 0.8504], ["Y", 0.6636, 0.9274, 0.7317], ["O", 0.7467, 0.0387, 0.809], ["Ta", 0.5419, 0.9587, 0.8032], ["O", 0.9722, 0.9965, 0.6361], ["Ta", 0.9456, 0.7653, 0.8228], ["O", 0.6737, 0.8525, 0.6372], ["O", 0.3468, 0.1626, 0.9644], ["O", 0.0157, 0.5103, 0.963], ["O", 0.7707, 0.5676, 0.8305], ["O", 0.8679, 0.9941, 0.7567], ["O", 0.0301, 0.4427, 0.9066], ["Ta", 0.1885, 0.3793, 0.8255], ["O", 0.6574, 0.8165, 0.9655], ["O", 0.173, 0.324, 0.6343], ["O", 0.5355, 0.9778, 0.9139], ["O", 0.8259, 0.6631, 0.635], ["Ta", 0.0849, 0.8681, 0.8867], ["O", 0.438, 0.853, 0.834], ["O", 0.5018, 0.5201, 0.9643], ["O", 0.3142, 0.3508, 0.8478], ["O", 0.6523, 0.1251, 0.7551], ["O", 0.4751, 0.6321, 0.9125], ["Ta", 0.8563, 0.0309, 0.6652], ["O", 0.5289, 0.5665, 0.7604], ["Ta", 0.9228, 0.3029, 0.8793], ["O", 0.8083, 0.1355, 0.7024], ["O", 0.3223, 0.5304, 0.8004], ["Ta", 0.4077, 0.0578, 0.6721], ["Ta", 0.9034, 0.0196, 0.7953], ["O", 0.3206, 0.1618, 0.6374], ["Y", 0.2304, 0.5144, 0.9326], ["O", 0.9743, 0.7037, 0.9061], ["Ta", 0.3701, 0.6075, 0.7541], ["Ta", 0.6614, 0.3588, 0.8346], ["Y", 0.5724, 0.6007, 0.8071], ["Ta", 0.0694, 0.614, 0.7261], ["O", 0.1125, 0.8104, 0.8489], ["O", 0.7996, 0.6498, 0.962], ["O", 0.5132, 0.6152, 0.8568], ["Y", 0.4408, 0.3829, 0.725], ["O", 0.8152, 0.1504, 0.9649], ["O", 0.4883, 0.024, 0.6372], ["O", 0.2633, 0.9643, 0.9103], ["O", 0.4986, 0.5202, 0.6355], ["O", 0.7476, 0.3569, 0.6863], ["Ta", 0.6885, 0.1437, 0.9353], ["Ta", 0.7429, 0.2549, 0.7193], ["O", 0.2972, 0.3624, 0.9067], ["O", 0.2855, 0.728, 0.9091], ["Ta", 0.3393, 0.8751, 0.9365], ["O", 0.8369, 0.1293, 0.9089], ["O", 0.1529, 0.8234, 0.6335], ["Y", 0.1721, 0.9122, 0.7691], ["O", 0.0556, 0.2197, 0.8021], ["O", 0.5433, 0.0886, 0.6999], ["O", 0.0124, 0.5205, 0.6349], ["O", 0.061, 0.0268, 0.8998], ["Ta", 0.765, 0.5211, 0.6658], ["O", 0.9762, 0.1709, 0.8631], ["Ta", 0.8584, 0.9801, 0.884], ["O", 0.6954, 0.9333, 0.8633], ["O", 0.9122, 0.4261, 0.735], ["O", 0.1914, 0.8431, 0.9643], ["Ta", 0.1461, 0.6785, 0.6599]]}, "structure_after_r2scan": {"lattice_angstrom": [[9.228, 5.328, 0.0], [-9.228, 5.328, 0.0], [0.0, 0.0, 45.675]], "sites_fractional": [["Si", 0.0001, 0.5046, 0.5993], ["Si", 0.1677, 0.8365, 0.6001], ["Si", 0.9968, 0.0018, 0.6008], ["Si", 0.168, 0.3346, 0.5995], ["Si", 0.3307, 0.6665, 0.6002], ["Si", 0.3315, 0.1677, 0.5999], ["Si", 0.5002, 0.505, 0.6006], ["Si", 0.6686, 0.8366, 0.6013], ["Si", 0.4983, 0.0046, 0.6005], ["Si", 0.6675, 0.3394, 0.5998], ["Si", 0.8333, 0.6687, 0.5996], ["Si", 0.8304, 0.1652, 0.6011], ["C", 0.1671, 0.6698, 0.5859], ["C", 0.3325, 0.0025, 0.5861], ["C", 0.1651, 0.1665, 0.5864], ["C", 0.3324, 0.5022, 0.5862], ["C", 0.4995, 0.8356, 0.5881], ["C", 0.4981, 0.3352, 0.5869], ["C", 0.6676, 0.6703, 0.5864], ["C", 0.8324, 0.0017, 0.5862], ["C", 0.6666, 0.1698, 0.5873], ["C", 0.8341, 0.5029, 0.5855], ["C", 0.0006, 0.8366, 0.5872], ["C", 0.9987, 0.3345, 0.5878], ["Si", 0.1668, 0.6672, 0.5448], ["Si", 0.3331, 0.0003, 0.5449], ["Si", 0.1663, 0.1661, 0.545], ["Si", 0.3332, 0.5005, 0.545], ["Si", 0.5, 0.8335, 0.5456], ["Si", 0.4994, 0.3335, 0.5452], ["Si", 0.6669, 0.6675, 0.5452], ["Si", 0.8331, 1.0, 0.5451], ["Si", 0.6667, 0.1671, 0.5454], ["Si", 0.8334, 0.5004, 0.5446], ["Si", 0.0001, 0.8341, 0.5453], ["Si", 0.9994, 0.3332, 0.5454], ["C", 0.1667, 0.5, 0.5312], ["C", 0.3333, 0.8333, 0.5312], ["C", 0.1667, 1.0, 0.5312], ["C", 0.3333, 0.3333, 0.5312], ["C", 0.5, 0.6667, 0.5312], ["C", 0.5, 0.1667, 0.5312], ["C", 0.6667, 0.5, 0.5312], ["C", 0.8333, 0.8333, 0.5312], ["C", 0.6667, 1.0, 0.5312], ["C", 0.8333, 0.3333, 0.5312], ["C", 0.0, 0.6667, 0.5312], ["C", 0.0, 0.1667, 0.5312], ["Si", 0.1667, 0.5, 0.4897], ["Si", 0.3333, 0.8333, 0.4897], ["Si", 0.1667, 1.0, 0.4897], ["Si", 0.3333, 0.3333, 0.4897], ["Si", 0.5, 0.6667, 0.4897], ["Si", 0.5, 0.1667, 0.4897], ["Si", 0.6667, 0.5, 0.4897], ["Si", 0.8333, 0.8333, 0.4897], ["Si", 0.6667, 1.0, 0.4897], ["Si", 0.8333, 0.3333, 0.4897], ["Si", 0.0, 0.6667, 0.4897], ["Si", 0.0, 0.1667, 0.4897], ["C", 0.1667, 0.6667, 0.4759], ["C", 0.3333, 0.0, 0.4759], ["C", 0.1667, 0.1667, 0.4759], ["C", 0.3333, 0.5, 0.4759], ["C", 0.5, 0.8333, 0.4759], ["C", 0.5, 0.3333, 0.4759], ["C", 0.6667, 0.6667, 0.4759], ["C", 0.8333, 0.0, 0.4759], ["C", 0.6667, 0.1667, 0.4759], ["C", 0.8333, 0.5, 0.4759], ["C", 0.0, 0.8333, 0.4759], ["C", 0.0, 0.3333, 0.4759], ["Si", 0.1667, 0.6667, 0.4346], ["Si", 0.3333, 0.0, 0.4346], ["Si", 0.1667, 0.1667, 0.4346], ["Si", 0.3333, 0.5, 0.4346], ["Si", 0.5, 0.8333, 0.4346], ["Si", 0.5, 0.3333, 0.4346], ["Si", 0.6667, 0.6667, 0.4346], ["Si", 0.8333, 0.0, 0.4346], ["Si", 0.6667, 0.1667, 0.4346], ["Si", 0.8333, 0.5, 0.4346], ["Si", 0.0, 0.8333, 0.4346], ["Si", 0.0, 0.3333, 0.4346], ["C", 1.0, 0.5, 0.4209], ["C", 0.1667, 0.8333, 0.4209], ["C", 0.0, 0.0, 0.4209], ["C", 0.1667, 0.3333, 0.4209], ["C", 0.3333, 0.6667, 0.4209], ["C", 0.3333, 0.1667, 0.4209], ["C", 0.5, 0.5, 0.4209], ["C", 0.6667, 0.8333, 0.4209], ["C", 0.5, 1.0, 0.4209], ["C", 0.6667, 0.3333, 0.4209], ["C", 0.8333, 0.6667, 0.4209], ["C", 0.8333, 0.1667, 0.4209], ["Si", 1.0, 0.5, 0.3795], ["Si", 0.1667, 0.8333, 0.3795], ["Si", 0.0, 0.0, 0.3795], ["Si", 0.1667, 0.3333, 0.3795], ["Si", 0.3333, 0.6667, 0.3795], ["Si", 0.3333, 0.1667, 0.3795], ["Si", 0.5, 0.5, 0.3795], ["Si", 0.6667, 0.8333, 0.3795], ["Si", 0.5, 1.0, 0.3795], ["Si", 0.6667, 0.3333, 0.3795], ["Si", 0.8333, 0.6667, 0.3795], ["Si", 0.8333, 0.1667, 0.3795], ["C", 0.1667, 0.6667, 0.3657], ["C", 0.3333, 0.0, 0.3657], ["C", 0.1667, 0.1667, 0.3657], ["C", 0.3333, 0.5, 0.3657], ["C", 0.5, 0.8333, 0.3657], ["C", 0.5, 0.3333, 0.3657], ["C", 0.6667, 0.6667, 0.3657], ["C", 0.8333, 0.0, 0.3657], ["C", 0.6667, 0.1667, 0.3657], ["C", 0.8333, 0.5, 0.3657], ["C", 0.0, 0.8333, 0.3657], ["C", 0.0, 0.3333, 0.3657], ["H", 0.1667, 0.6667, 0.3422], ["H", 0.3333, 0.0, 0.3422], ["H", 0.1667, 0.1667, 0.3422], ["H", 0.3333, 0.5, 0.3422], ["H", 0.5, 0.8333, 0.3422], ["H", 0.5, 0.3333, 0.3422], ["H", 0.6667, 0.6667, 0.3422], ["H", 0.8333, 0.0, 0.3422], ["H", 0.6667, 0.1667, 0.3422], ["H", 0.8333, 0.5, 0.3422], ["H", 0.0, 0.8333, 0.3422], ["H", 0.0, 0.3333, 0.3422], ["Si", 0.0039, 0.499, 0.9989], ["Si", 0.1683, 0.8317, 0.0002], ["Si", 0.9998, 0.9969, 0.9992], ["Si", 0.1655, 0.3273, 0.9996], ["Si", 0.3344, 0.671, 1.0], ["Si", 0.3351, 0.1636, 0.9994], ["Si", 0.4983, 0.4988, 0.0002], ["Si", 0.6667, 0.8294, 0.0004], ["Si", 0.5007, 0.9996, 0.0015], ["Si", 0.668, 0.3248, 0.9981], ["Si", 0.8272, 0.661, 0.9987], ["Si", 0.8324, 0.1606, 0.0006], ["C", 0.1669, 0.6654, 0.014], ["C", 0.3339, 0.998, 0.0143], ["C", 0.1678, 0.1636, 0.0138], ["C", 0.3313, 0.4996, 0.0128], ["C", 0.5019, 0.8333, 0.0138], ["C", 0.5032, 0.3323, 0.0122], ["C", 0.6655, 0.6636, 0.0142], ["C", 0.833, 0.996, 0.0137], ["C", 0.6674, 0.1636, 0.0142], ["C", 0.8331, 0.4964, 0.0117], ["C", 0.9977, 0.8277, 0.0122], ["C", 0.9992, 0.3298, 0.0129], ["Si", 0.1665, 0.6663, 0.0551], ["Si", 0.3332, 0.9996, 0.0553], ["Si", 0.1668, 0.1661, 0.0548], ["Si", 0.3326, 0.5, 0.0547], ["Si", 0.5003, 0.8333, 0.0552], ["Si", 0.501, 0.3333, 0.0544], ["Si", 0.6668, 0.6662, 0.0552], ["Si", 0.8333, 0.9993, 0.055], ["Si", 0.6667, 0.1664, 0.0553], ["Si", 0.833, 0.4993, 0.0542], ["Si", 0.9993, 0.8319, 0.0544], ["Si", 0.9998, 0.3326, 0.0547], ["C", 0.1667, 0.5, 0.0688], ["C", 0.3333, 0.8333, 0.0688], ["C", 0.1667, 1.0, 0.0688], ["C", 0.3333, 0.3333, 0.0688], ["C", 0.5, 0.6667, 0.0688], ["C", 0.5, 0.1667, 0.0688], ["C", 0.6667, 0.5, 0.0688], ["C", 0.8333, 0.8333, 0.0688], ["C", 0.6667, 1.0, 0.0688], ["C", 0.8333, 0.3333, 0.0688], ["C", 0.0, 0.6667, 0.0688], ["C", 0.0, 0.1667, 0.0688], ["Si", 0.1667, 0.5, 0.1103], ["Si", 0.3333, 0.8333, 0.1103], ["Si", 0.1667, 1.0, 0.1103], ["Si", 0.3333, 0.3333, 0.1103], ["Si", 0.5, 0.6667, 0.1103], ["Si", 0.5, 0.1667, 0.1103], ["Si", 0.6667, 0.5, 0.1103], ["Si", 0.8333, 0.8333, 0.1103], ["Si", 0.6667, 1.0, 0.1103], ["Si", 0.8333, 0.3333, 0.1103], ["Si", 0.0, 0.6667, 0.1103], ["Si", 0.0, 0.1667, 0.1103], ["C", 0.1667, 0.6667, 0.1241], ["C", 0.3333, 0.0, 0.1241], ["C", 0.1667, 0.1667, 0.1241], ["C", 0.3333, 0.5, 0.1241], ["C", 0.5, 0.8333, 0.1241], ["C", 0.5, 0.3333, 0.1241], ["C", 0.6667, 0.6667, 0.1241], ["C", 0.8333, 0.0, 0.1241], ["C", 0.6667, 0.1667, 0.1241], ["C", 0.8333, 0.5, 0.1241], ["C", 0.0, 0.8333, 0.1241], ["C", 0.0, 0.3333, 0.1241], ["Si", 0.1667, 0.6667, 0.1654], ["Si", 0.3333, 0.0, 0.1654], ["Si", 0.1667, 0.1667, 0.1654], ["Si", 0.3333, 0.5, 0.1654], ["Si", 0.5, 0.8333, 0.1654], ["Si", 0.5, 0.3333, 0.1654], ["Si", 0.6667, 0.6667, 0.1654], ["Si", 0.8333, 0.0, 0.1654], ["Si", 0.6667, 0.1667, 0.1654], ["Si", 0.8333, 0.5, 0.1654], ["Si", 0.0, 0.8333, 0.1654], ["Si", 0.0, 0.3333, 0.1654], ["C", 1.0, 0.5, 0.179], ["C", 0.1667, 0.8333, 0.179], ["C", 0.0, 0.0, 0.179], ["C", 0.1667, 0.3333, 0.179], ["C", 0.3333, 0.6667, 0.179], ["C", 0.3333, 0.1667, 0.179], ["C", 0.5, 0.5, 0.179], ["C", 0.6667, 0.8333, 0.179], ["C", 0.5, 1.0, 0.179], ["C", 0.6667, 0.3333, 0.179], ["C", 0.8333, 0.6667, 0.179], ["C", 0.8333, 0.1667, 0.179], ["Si", 1.0, 0.5, 0.2205], ["Si", 0.1667, 0.8333, 0.2205], ["Si", 0.0, 0.0, 0.2205], ["Si", 0.1667, 0.3333, 0.2205], ["Si", 0.3333, 0.6667, 0.2205], ["Si", 0.3333, 0.1667, 0.2205], ["Si", 0.5, 0.5, 0.2205], ["Si", 0.6667, 0.8333, 0.2205], ["Si", 0.5, 1.0, 0.2205], ["Si", 0.6667, 0.3333, 0.2205], ["Si", 0.8333, 0.6667, 0.2205], ["Si", 0.8333, 0.1667, 0.2205], ["C", 0.1667, 0.6667, 0.2343], ["C", 0.3333, 0.0, 0.2343], ["C", 0.1667, 0.1667, 0.2343], ["C", 0.3333, 0.5, 0.2343], ["C", 0.5, 0.8333, 0.2343], ["C", 0.5, 0.3333, 0.2343], ["C", 0.6667, 0.6667, 0.2343], ["C", 0.8333, 0.0, 0.2343], ["C", 0.6667, 0.1667, 0.2343], ["C", 0.8333, 0.5, 0.2343], ["C", 0.0, 0.8333, 0.2343], ["C", 0.0, 0.3333, 0.2343], ["H", 0.1667, 0.6667, 0.2577], ["H", 0.3333, 0.0, 0.2577], ["H", 0.1667, 0.1667, 0.2577], ["H", 0.3333, 0.5, 0.2577], ["H", 0.5, 0.8333, 0.2577], ["H", 0.5, 0.3333, 0.2577], ["H", 0.6667, 0.6667, 0.2577], ["H", 0.8333, 0.0, 0.2577], ["H", 0.6667, 0.1667, 0.2577], ["H", 0.8333, 0.5, 0.2577], ["H", 0.0, 0.8333, 0.2577], ["H", 0.0, 0.3333, 0.2577], ["O", 0.0001, 0.9975, 0.9643], ["O", 0.5559, 0.3192, 0.7993], ["Ta", 0.4626, 0.4341, 0.885], ["O", 0.6051, 0.2933, 0.7412], ["O", 0.3443, 0.0979, 0.7602], ["O", 0.6017, 0.1265, 0.815], ["O", 0.5055, 0.0045, 0.9645], ["O", 0.9113, 0.84, 0.8582], ["Y", 0.1735, 0.1389, 0.9371], ["O", 0.3002, 0.8474, 0.6843], ["O", 0.3483, 0.3789, 0.6868], ["O", 0.5361, 0.3093, 0.8667], ["O", 0.0635, 0.9024, 0.8012], ["Y", 0.5452, 0.6351, 0.6745], ["O", 0.2527, 0.3879, 0.74], ["O", 0.7954, 0.7552, 0.8034], ["O", 0.3119, 0.6603, 0.6367], ["O", 0.7476, 0.2841, 0.9081], ["O", 0.5153, 0.7353, 0.7892], ["O", 0.1672, 0.3213, 0.9638], ["O", 0.3386, 0.6956, 0.9637], ["O", 0.0221, 0.6414, 0.7981], ["O", 0.6816, 0.3012, 0.9619], ["Y", 0.4948, 0.775, 0.8816], ["Ta", 0.529, 0.1491, 0.7737], ["O", 0.9888, 0.6257, 0.6846], ["O", 0.0234, 0.1464, 0.6838], ["O", 0.185, 0.5665, 0.6936], ["O", 0.6364, 0.5048, 0.9113], ["O", 0.6679, 0.5274, 0.6873], ["Y", 0.85, 0.491, 0.9331], ["O", 0.2578, 0.0974, 0.6896], ["O", 0.4871, 0.6906, 0.7253], ["Ta", 0.6385, 0.6587, 0.9377], ["O", 0.2144, 0.6266, 0.7538], ["O", 0.6779, 0.3634, 0.6352], ["O", 0.8087, 0.3082, 0.8514], ["O", 0.8225, 0.1438, 0.6371], ["O", 0.0473, 0.7251, 0.7371], ["Ta", 0.2079, 0.223, 0.6661], ["O", 0.7455, 0.8483, 0.6901], ["O", 0.7178, 0.812, 0.9063], ["O", 0.4275, 0.931, 0.7837], ["O", 0.0922, 0.4114, 0.8509], ["Y", 0.6904, 0.9074, 0.733], ["O", 0.7557, 0.9867, 0.798], ["Ta", 0.5519, 0.9041, 0.8118], ["O", 0.9888, 0.0087, 0.6372], ["Ta", 0.9453, 0.7158, 0.8229], ["O", 0.6818, 0.8483, 0.6375], ["O", 0.3397, 0.1573, 0.9643], ["O", 0.0157, 0.5048, 0.9633], ["O", 0.7591, 0.525, 0.8315], ["O", 0.9015, 0.9569, 0.7518], ["O", 0.0304, 0.4252, 0.9073], ["Ta", 0.1754, 0.3278, 0.8276], ["O", 0.6607, 0.8103, 0.9643], ["O", 0.1769, 0.3244, 0.6351], ["O", 0.5315, 0.9649, 0.9138], ["O", 0.8354, 0.6622, 0.6355], ["Ta", 0.0746, 0.8489, 0.8876], ["O", 0.418, 0.814, 0.8405], ["O", 0.4981, 0.5152, 0.9643], ["O", 0.3115, 0.317, 0.8499], ["O", 0.6474, 0.0885, 0.7498], ["O", 0.4615, 0.6003, 0.9135], ["Ta", 0.8396, 0.0144, 0.6644], ["O", 0.5076, 0.4981, 0.7619], ["Ta", 0.9283, 0.2885, 0.8792], ["O", 0.7576, 0.0864, 0.6988], ["O", 0.2996, 0.4688, 0.8006], ["Ta", 0.3732, 0.031, 0.6676], ["Ta", 0.9191, 0.9676, 0.791], ["O", 0.3192, 0.156, 0.6369], ["Y", 0.2298, 0.501, 0.9333], ["O", 0.9624, 0.6917, 0.9085], ["Ta", 0.3674, 0.5638, 0.7564], ["Ta", 0.6505, 0.3168, 0.8358], ["Y", 0.5689, 0.5613, 0.8075], ["Ta", 0.0605, 0.5692, 0.7248], ["O", 0.0982, 0.7692, 0.8521], ["O", 0.7947, 0.6417, 0.962], ["O", 0.514, 0.5854, 0.8579], ["Y", 0.3979, 0.3003, 0.7297], ["O", 0.8154, 0.1442, 0.9642], ["O", 0.4853, 0.0159, 0.6362], ["O", 0.2529, 0.9493, 0.9105], ["O", 0.5006, 0.519, 0.6353], ["O", 0.7997, 0.3495, 0.6821], ["Ta", 0.6861, 0.1312, 0.935], ["Ta", 0.7193, 0.2337, 0.7144], ["O", 0.291, 0.3363, 0.907], ["O", 0.2871, 0.7154, 0.9094], ["Ta", 0.3366, 0.8622, 0.9366], ["O", 0.8264, 0.1065, 0.9057], ["O", 0.1806, 0.8382, 0.6365], ["Y", 0.1898, 0.8294, 0.7727], ["O", 0.0627, 0.1616, 0.8033], ["O", 0.5267, 0.1382, 0.6928], ["O", 0.0067, 0.5264, 0.6354], ["O", 0.0303, 0.9949, 0.9009], ["Ta", 0.7966, 0.5114, 0.6634], ["O", 0.9787, 0.151, 0.8615], ["Ta", 0.8474, 0.9579, 0.8786], ["O", 0.6901, 0.9224, 0.8533], ["O", 0.9013, 0.3868, 0.7343], ["O", 0.1904, 0.8367, 0.9643], ["Ta", 0.1677, 0.6706, 0.6612]]}, "definitions": "The barrier for holes is the channel's valence edge less the insulator's, and that for electrons is the insulator's conduction edge less the channel's. By our own rule, the glass's valence edge passes over one filled level for every 20 anions, which in oxides usually puts it 0.2 to 0.7 eV under the highest, and with nitrogen can put it further. Its conduction edge passes over up to as many empty levels that are spread over fewer than ten atoms.", "run_times": ["r²SCAN and HSE06 on the channel's crystal (8 atoms): 8 s on 16 vCPUs (Intel Xeon).", "melt, quench and vibrations of the glass with PET-MAD, 6 runs (96 atoms): 1,650 to 1,811 s each on 4 vCPUs (AMD EPYC).", "r²SCAN relaxation of the glass in the DFT code, 6 runs (96 atoms): 253 to 549 s each on 16 vCPUs (AMD EPYC, Intel Xeon).", "levels of the glass in the DFT code, once with HSE06 and twice with dielectric-dependent PBE0, 6 runs (96 atoms): 205 to 773 s each on 16 vCPUs (AMD EPYC, Intel Xeon).", "melt and quench of the insulator on the channel with PET-MAD, 10 runs (276 atoms): 785 to 1,964 s each on 16 vCPUs (AMD EPYC, Intel Xeon).", "r²SCAN relaxation of the stack in the DFT code, 10 runs (372 atoms): 167 to 410 s each on 16 vCPUs (AMD EPYC, Intel Xeon)."]}